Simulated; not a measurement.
{"formula": "Y2N", "space_group": "P-3m1", "property": "band gap", "method": {"name": "HSE06, without phonons or spin–orbit coupling", "program": "dft", "known_error": "In our tests HSE06 left no gap in two magnets that are measured to have one of about 1 eV or more."}, "notes": ["The calculation keeps the crystal's symmetry, so it could miss a gap that needs orbitals or charges to order, or atoms to pair."], "caution": "The crystal's structure or ground state is in some doubt; see the notes after the results.", "values": {"band_gap_eV": 0.0, "sizes_of_the_largest_moments_within_atomic_spheres_μB": {"Y": 0.15}}, "structure": {"cell": {"a": 3.508, "c": 5.889}, "sites": [["Y", "2d", "1/3", "2/3", 0.2257], ["N", "1a", 0, 0, 0]], "relaxed_in": "r²SCAN+rVV10", "starting_structure": "a calculated one from the Alexandria database"}, "ground_state": {"method": "r²SCAN+rVV10", "program": "dft", "energy_above_hull_meV_per_atom": 65, "band_gap_eV": 0.0, "magnetic_order": "antiferromagnetic"}, "notes_on_the_results": {"notes": ["The remaining notes are on the crystal's structure and ground state.", "Only some starts reach its moments, and DFT often gives such a metal moments that the real one lacks, so this one's may not be real."]}, "run_times": {"this_property": ["HSE06 single point with band energies (6 atoms, 144 k-points, bands at 7 k-points, spin-polarised): 31 s on 16 vCPUs (AMD EPYC)."]}}